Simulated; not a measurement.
{"subject": "Diffusion of one Sn adatom on Ir(100)", "series": ["Adatoms on Ir(100), in which the adatom changes", "Sn adatoms on metals' fcc (100) faces, in which the substrate's metal changes"], "substrate": "The cell has Ir₈₀ and one adatom, in 10.84 × 10.84 Å at 90°, and is 23.2 Å high. It was cut from the fcc crystal (a = 3.834 Å in r²SCAN+rVV10), with close-packed rows along x, and its lowest 32 atoms are held. The clean slab was relaxed in each semilocal method, also from one random shake, which found nothing lower by over 0.02 eV. No other reconstruction was tried, whatever the real face does.", "method": {"r²SCAN+rVV10": "Plane-wave PAW in the DFT code, with a cutoff of 570 eV (the middle of a smooth one), 3 × 3 k-points centred on Γ, Gaussian smearing of 0.15 eV extrapolated to zero, and a dipole correction. Sites and saddles were run without spin, unless a test of each found a lower magnetic state. Each site and saddle is converged to 0.03 eV/Å on DFT's own forces, and each saddle's DFT curvature along its path is negative or nearly zero, unless a doubt says otherwise. Forces had an SCF tolerance of 1e-6 eV an atom, which is looser than the default. Each energy had the default, and the program's search for lower electronic states.", "PBEsol": "Converged in the same way at its own lattice constant (-0.1%), with a cutoff of 420 eV. Its points began at r²SCAN+rVV10's, and it had no search of its own for other sites or paths.", "RPBE": "Converged in the same way at its own lattice constant (+1.4%), with a cutoff of 420 eV. Its points began at r²SCAN+rVV10's, and it had no search of its own for other sites or paths.", "search": "The learned potential PET-MAD-S v1.6.0 and then PET-OMAD-S v1.0.0, corrected to this case's 9 r²SCAN+rVV10 points, proposed the structures. From 5 unlike places it found 1 site and traced 1 path between sites, and 2 exchanges with one surface atom, of which DFT followed the lowest if it came within about 0.6 eV of the hops. Every energy here is DFT's, but which sites a saddle joins, and the stability of each point in other directions, rest on that corrected potential. An exchange that DFT didn't follow can still end far below the adatom's lowest site.", "left_out": "The energies have no zero-point or thermal part, and no spin–orbit coupling. The cell is neutral, and the surface has no defects but those named."}, "known_errors": ["Against 87 measured barriers on flat faces, mostly of metals, r²SCAN+rVV10's median error is 26% (0.08 eV), more often too high than too low, which misses our mark of 20%. Between cases that share an adatom or a substrate and differ by over 0.1 eV, it has the right order in 169 of 186 pairs, with a mean error of 47% of the mean difference. The measurements have errors too, and those of different laboratories sometimes differ severalfold. On the 67 that all three have, the median errors are 25% in r²SCAN+rVV10, 26% in PBEsol and 19% in RPBE.", "Against 26 measured adsorption energies of metal atoms, nearly all on metals, r²SCAN+rVV10's median error is 26% (0.53 eV; always guessing the measured median gives 15%), and it binds too strongly in 21. That misses our mark of 10%.", "A harder search from other starts, begun on another potential, was made for 24 random cases of this sort. It changed none of 31 barriers by over 0.03 eV, and 2 more had a value in only one of the searches. Rearranged structures are only met by chance, and it met one over 0.1 eV below the usual search's lowest in 1 of those cases. In one its lowest site was 1.6 eV (20%) higher.", "In 15 random cases on flat metals, two more layers with a finer k-mesh and more vacuum changed barriers by a mean of 0.01 eV (2% of their mean size) and at most 0.03 eV, and adsorption energies by a mean of 0.04 eV (1% or less of their mean size) and at most 0.14 eV. In 1 case the larger cell gave no barrier. In one more the two cells' lowest sites were unlike structures, 2.8 eV apart.", "In 11 random cases on flat metals, a wider cell changed barriers by a mean of 0.01 eV (3% of their mean size) and at most 0.07 eV, and adsorption energies by a mean of 0.04 eV (1% of their mean size) and at most 0.11 eV. In one more the two cells' lowest sites were unlike structures, 1.1 eV apart."], "meanings": "An adsorption energy is from the clean slab and the free atom, and is negative where the atom binds. A barrier for hopping is the highest saddle on the lowest route that was found from the adatom's lowest site to a copy of it, less that site's energy. A structure counts as rearranged, and not as a site, if an atom of the slab has left its place, or if the adatom lies over 2 Å below where it would touch the slab from above (by covalent radii).", "energies_eV": {"barrier for hopping, in the easiest direction": {"r²SCAN+rVV10": 0.737, "PBEsol": 0.741, "RPBE": 0.615}, "adsorption energy": {"r²SCAN+rVV10": -5.974, "PBEsol": -5.948, "RPBE": -4.937}}, "agreement_between_methods": ["The barrier for hopping spans 0.126 eV among these 3 methods, or 18% of their mean size.", "The adsorption energy spans 1.037 eV among these 3 methods, or 18% of their mean size.", "They agree on the sign of each energy that more than one of them gives."], "rates_per_second": {"about": "At 25, 100, 250 and 400 °C, for crossing one copy of that saddle from the site that its barrier counts from, by transition-state theory with no tunnelling or recrossing. Every method takes r²SCAN+rVV10's prefactors, which treat the adatom alone, on a held slab, as a quantum harmonic oscillator. The prefactors haven't been checked against measurements, and an error of 0.1 eV in a barrier changes a rate 49-fold at 25 °C and 5.6-fold at 400 °C.", "hopping, in the easiest direction": {"prefactor": "2.6e12, 2.6e12, 2.6e12, 2.6e12 (from vibrations of 2.7, 2.7 and 4.3 THz at the site, and 2.5 and 5.1 THz across the saddle)", "r²SCAN+rVV10": "9.0e-1, 2.9e2, 2.0e5, 7.8e6", "PBEsol": "7.7e-1, 2.5e2, 1.9e5, 7.3e6", "RPBE": "1.0e2, 1.3e4, 3.1e6, 6.4e7", "fastest_over_slowest": "1.3e2, 50, 16, 8.8"}}, "routes_in_r²SCAN+rVV10": {"barrier for hopping, in the easiest direction": "Routes of this height span the whole plane. On the corrected potential one of them has 1 move, of 2.7 Å, and advances by (0.0, 2.7) Å."}, "sites_and_saddles_in_r²SCAN+rVV10": {"lowest site": {"place": "a fourfold hollow", "nearest_neighbours_A": "4 Ir at 2.74", "height_over_the_clean_slab's_outermost_atom_A": 1.96, "most_displaced_atom_of_the_slab": "Ir, by 0.04 Å", "adatom's_Bader_charge_e": 0.65, "adatom's_Hirshfeld_moment_muB": 0.0, "change_in_the_work_function_eV": -0.3, "atoms_around_the_adatom_A": "Sn 0.00 0.00 0.00; Ir -1.37 1.37 -1.93; Ir -1.37 -1.37 -1.93; Ir 1.38 1.37 -1.93; Ir 1.37 -1.37 -1.93; Ir 0.00 0.00 -3.76"}, "saddle of the hop": {"energy_over_the_lowest_site_eV": 0.737, "place": "a bridge", "nearest_neighbours_A": "2 Ir at 2.62", "height_over_the_clean_slab's_outermost_atom_A": 2.24, "most_displaced_atom_of_the_slab": "Ir, by 0.02 Å", "adatom's_Bader_charge_e": 0.69, "adatom's_Hirshfeld_moment_muB": 0.0, "change_in_the_work_function_eV": -0.41, "adatom's_rough_share_of_the_motion_along_the_path": 0.98, "atoms_around_the_adatom_A": "Sn 0.00 0.00 0.00; Ir -1.37 0.00 -2.24; Ir 1.37 0.00 -2.24; Ir -1.36 2.72 -2.23; Ir -1.36 -2.72 -2.24; Ir 1.36 2.72 -2.24; Ir 1.36 -2.72 -2.24"}}, "clean_surface": {"work_function_eV": {"r²SCAN+rVV10": 5.73, "PBEsol": 5.68, "RPBE": 5.4}, "top_layer's_d_band_centre_from_the_Fermi_level_eV": {"r²SCAN+rVV10": {"Ir": -2.19}}}, "free_atom": {"moment_muB": {"r²SCAN+rVV10": 2.0, "PBEsol": 2.0, "RPBE": 2.0}, "has_fractional_occupations_in": ["PBEsol"]}, "run_times": ["r²SCAN+rVV10 relaxation of a bulk metal in the DFT code (1 atoms): 12 s on 8 vCPUs (AMD EPYC).", "r²SCAN+rVV10 relaxation of a clean slab (80 atoms): 676 s on 16 vCPUs (AMD EPYC).", "search for sites and paths on the learned potential PET-MAD-S v1.6.0 (81 atoms): 109 s on 8 vCPUs (Intel Xeon).", "r²SCAN+rVV10 single points that steer the search in the DFT code, 2 runs (81 atoms): 10 to 20 s each on one H100.", "search for sites and paths on the learned potential PET-OMAD-S v1.0.0, corrected to the DFT points so far, 2 runs (81 atoms): 97 to 118 s each on 8 vCPUs (Intel Xeon).", "r²SCAN+rVV10 points that settle a minimum, and its search for lower states, in the DFT code (81 atoms): 56 s on one H100.", "r²SCAN+rVV10 points that settle a saddle, and its search for lower states, in the DFT code (81 atoms): 58 s on one H100.", "r²SCAN+rVV10 single point of a clean slab, with the search for lower states, in the DFT code (80 atoms): 773 s on 16 vCPUs (AMD EPYC).", "r²SCAN+rVV10 states of a free atom in the DFT code (1 atoms): 113 s on 8 vCPUs (AMD EPYC).", "r²SCAN+rVV10 single points for the adatom's vibrations in the DFT code, 2 runs (81 atoms): 26 to 30 s each on one H100.", "PBEsol relaxation of a bulk metal in the DFT code (1 atoms): 8 s on 8 vCPUs (AMD EPYC).", "PBEsol relaxation of a clean slab, 2 runs (80 atoms): 42 to 250 s each on 16 vCPUs (AMD EPYC).", "PBEsol single point of a clean slab, with the search for lower states, in the DFT code (80 atoms): 277 s on 16 vCPUs (AMD EPYC).", "PBEsol states of a free atom in the DFT code (1 atoms): 70 s on 8 vCPUs (AMD EPYC).", "PBEsol points that settle a minimum, and its search for lower states, in the DFT code (81 atoms): 33 s on one H100.", "PBEsol points that settle a saddle, and its search for lower states, in the DFT code (81 atoms): 37 s on one H100.", "RPBE relaxation of a bulk metal in the DFT code (1 atoms): 9 s on 8 vCPUs (AMD EPYC).", "RPBE relaxation of a clean slab, 2 runs (80 atoms): 30 to 284 s each on 16 vCPUs (AMD EPYC).", "RPBE single point of a clean slab, with the search for lower states, in the DFT code (80 atoms): 300 s on 16 vCPUs (AMD EPYC).", "RPBE states of a free atom in the DFT code (1 atoms): 39 s on 8 vCPUs (AMD EPYC).", "RPBE points that settle a minimum, and its search for lower states, in the DFT code (81 atoms): 29 s on one H100.", "RPBE points that settle a saddle, and its search for lower states, in the DFT code (81 atoms): 34 s on one H100."]}